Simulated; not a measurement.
{"formula": "CoBr2", "space_group": "P-3m1", "property": "the electronic and static permittivities, Born charges and optical vibrations at Γ", "method": {"name": "the dielectric response, starting from the crystal as relaxed in revPBE", "program": "our DFT code", "run_in": "revPBE", "as_run": ["Our DFT code calculated the response to a field and the vibrations at Γ by perturbation theory in revPBE, for the relaxed crystal, in its magnetic order and averaged over that order's domains."], "by_quantity": ["birefringence: revPBE, of the electrons alone, at long wavelengths; in size", "refractive index: revPBE, of the electrons alone, at long wavelengths"], "in_general": "Perturbation theory gives the electronic permittivity and, except in most magnets, the Born charges. Where it can't take the ground state's functional, another stands in. Harmonic vibrations give the ions' part. Against measurements, r²SCAN's electronic permittivity was typically 5% off (HSE06's 2%), at worst 31% high or 66% low, and the top frequency 3%. Across 120 crystals, r²SCAN's static permittivity was typically 4% off below 20, and 21% above. Our DFT code gives the electrons' response and force constants. A repeat uses VASP. Our own scripts take slopes where runs give only forces or Berry phases, impose symmetry and sum rules, find the modes, and apply Gonze and Lee's formulas.", "caveats": ["In our tests r²SCAN's ε∞ was 7% above measurement in GaAs, but 29% in Cu₂O, whose band edge has d states."]}, "notes": ["Our DFT code calculated the response to a field and the vibrations at Γ by perturbation theory in revPBE, for the relaxed crystal, in its magnetic order and averaged over that order's domains."], "caution": "Some of these results are doubtful; see the notes after them.", "structure": {"cell": {"a": 3.821, "c": 8.459}, "sites": [["Co", "1a", 0, 0, 0], ["Br", "2d", "1/3", "2/3", 0.1671]], "relaxed_in": "revPBE", "starting_structure": "a calculated one from the Materials Project"}, "values": {"electronic_permittivity": 4.23, "static_permittivity": 6.5, "refractive_index": 2.056, "birefringence": 0.829, "lowest_optical_vibration_at_Γ_in_cm⁻¹": 88, "highest_vibration_at_Γ_without_the_longitudinal_shift_in_cm⁻¹": 176, "highest_vibration_at_Γ_with_the_longitudinal_shift_in_cm⁻¹": 188}, "notes_on_the_results": {"notes": ["Electronic permittivity ε∞, with the ions held: 5.27 in the plane of a and b and 2.15 along c, with a mean of 4.23. Well below the gap and above the vibrations, the mean gives a refractive index of 2.056, and the birefringence is 0.829, with the lower index for a field along c. In revPBE, whose gaps are usually too narrow, the least direct gap is only 0.57 eV, so the index and the figures that follow from it may be too large. In our tests r²SCAN's ε∞ was 7% above measurement in GaAs, but 29% in Cu₂O, whose band edge has d states.", "Born charges in e, as means over directions: Co +1.95 (principal values +0.68, +2.59 and +2.59), Br −0.98 (principal values −1.30, −1.30 and −0.34).", "Static permittivity, with the ions free and the cell held: 8.59 in the plane of a and b and 2.31 along c, with a mean of 6.49. Of the 2.27 that the ions add to the mean, 2.21 comes from the vibration at 147 cm⁻¹ (kinetic energy 73% Co and 27% Br). The polar vibrations' mean frequency, weighted by what each adds and taken over inverse squares, is 147 cm⁻¹.", "Optical vibrations at Γ, without the longitudinal shift, in cm⁻¹: 88 (×2), 140, 147* (×2), 176*. Those marked * are infrared-active. The lowest one's kinetic energy is 100% Br, and the highest one's 73% Co and 27% Br. With the field that a long polar wave brings, the highest frequency in any direction is 188 cm⁻¹."], "on_the_method": {"caveats": ["In revPBE, whose gaps are usually too narrow, the least direct gap is only 0.57 eV, so the index and the figures that follow from it may be too large.", "Its layers, chains or molecules are all but unbound in this functional, so its volume probably depends on where the relaxation stopped."]}}, "run_times": {"this_calculation": ["Our DFT code, revPBE DFPT Γ-point phonons, permittivity and Born charges with their ground state (12 atoms, 90 k-points, 144-point k-mesh for the field's response in a reduced basis, spin-polarised): 9.9 min on 16 vCPUs (Intel Xeon)."]}}